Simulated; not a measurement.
{"formula": "BAs", "space_group": "P6_3mc", "property": "electronic permittivity and Born charges", "method": {"name": "HSE06 perturbation theory, with the ions held, on the structure from r²SCAN", "program": "dft", "known_error": "In our tests of HSE06 on 19 crystals without moments, the electronic permittivity was typically 2% from the measured one, and at worst 35% too low."}, "notes": ["The indices and the reflectance, at normal incidence, hold well below the gap and above the vibrations, and the polarisability is by Clausius and Mossotti's relation. A single permittivity is a mean over directions, and the single index and the reflectance follow from the mean electronic permittivity. The principal indices are listed lowest first, and the birefringence is their spread.", "Tensors have x along a and y in the plane of a and b, and a Born tensor is that of the atom at its site's listed position, with a row for each direction of the field.", "The structure's stability wasn't tested in HSE06.", "The remaining notes are on the crystal's structure and ground state.", "The gap in r²SCAN is typically 20 to 30% too narrow, by our tests."], "caution": "Some of these results are doubtful; see the notes after them.", "structure": {"cell": {"a": 3.366, "c": 5.574}, "sites": [["B", "2b", "1/3", "2/3", 0], ["As", "2b", "1/3", "2/3", 0.3742]], "relaxed_in": "r²SCAN", "starting_structure": "a calculated one from the Alexandria database"}, "values": {"electronic_permittivity": 8.79, "refractive_index": 2.96, "principal_refractive_indices": [2.934, 2.934, 3.026], "birefringence": 0.092, "reflectance_below_the_gap": 0.246, "electronic_polarisability_Å3_per_formula_unit": 4.71, "electronic_permittivity_tensor": [[8.61, 0, 0], [0, 8.61, 0], [0, 0, 9.16]], "born_charges_e": [{"site": "B", "mean": -0.45, "tensor": [[-0.45, 0, 0], [0, -0.45, 0], [0, 0, -0.44]]}, {"site": "As", "mean": 0.45, "tensor": [[0.45, 0, 0], [0, 0.45, 0], [0, 0, 0.44]]}]}, "measured": ["Measured on BAs (F-43m): refractive index 3.04 (at 908 nm, Fabry-Perot interference).", "Measured on BAs (F-43m): refractive index 3.02 (single crystal, at 778 nm, Brewster angle).", "Measured on BAs (F-43m): refractive index 3.29 (at 657 nm, Fabry-Perot interference)."], "ground_state": {"method": "r²SCAN", "program": "dft", "energy_above_hull_meV_per_atom": 30, "magnetic_order": "none"}, "notes_on_the_results": {"notes": ["Where the gap without exact exchange is narrow or closed, as it is here, HSE06's electronic permittivity can be far off.", "The remaining notes are on the crystal's structure and ground state.", "Another structure of this formula, a measured one (COD 9008833) in space group F-43m, lies 12 meV per atom below the crystal."]}, "run_times": {"this_property": ["HSE06 single point (4 atoms, 108 k-points): 9 s on 16 vCPUs (AMD EPYC).", "HSE06 DFPT permittivity and Born charges with their ground state (4 atoms, 108 k-points, 1,080-point k-mesh for the field's response in a reduced basis, 2,688-point k-mesh for the sum of the electric susceptibility, 48-point k-mesh for the exact exchange in that response): 3.3 min on 16 vCPUs (AMD EPYC).", "Together these used 55 vCPU-minutes."]}}